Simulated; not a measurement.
{"formula": "BaAu3In", "space_group": "Cmcm", "property": "electric field gradients and quadrupole couplings", "method": {"name": "r²SCAN", "program": "dft", "known_error": "These runs use's own PAW data, which differ from the ground state's."}, "notes": ["The gradients are for atoms at rest. Vzz is the tensor's principal value of largest size. A coupling is the size of eQVzz/h, for the isotope's tabulated quadrupole moment Q (Stone, IAEA, INDC(NDS)-0833, 2021). A site's number counts its element's sites in the structure's order.", "Spin–orbit coupling is left out, which can move the gradients at and beside Au and In. In our tests it moved some heavy elements' by next to nothing, and Bi's in Bi₂Se₃ by over half."], "caution": "Some of these results are doubtful; see the notes after them.", "structure": {"cell": {"a": 4.119, "b": 27.226, "c": 4.584}, "sites": [["Ba", "4c", 0, 0.0796, 0.25], ["Au", "4c", 0, 0.368, 0.25], ["Au", "4c", 0, 0.4707, 0.25], ["Au", "4c", 0, 0.6948, 0.25], ["In", "4c", 0, 0.7949, 0.25]], "relaxed_in": "r²SCAN", "starting_structure": "a calculated one from the Alexandria database"}, "values": {"sites": {"Ba": {"Vzz_1e21_V_per_m2": -2.13, "asymmetry": 0.93, "isotope": "137Ba", "quadrupole_coupling_size_MHz": 12.2, "highest_NQR_line_MHz": 6.9}, "Au1": {"Vzz_1e21_V_per_m2": -20.8, "asymmetry": 0.79, "Vzz_axis": "along b (towards a neighbouring Au)", "isotope": "197Au", "quadrupole_coupling_size_MHz": 276, "highest_NQR_line_MHz": 151}, "Au2": {"Vzz_1e21_V_per_m2": 34.0, "asymmetry": 0.55, "Vzz_axis": "along a", "isotope": "197Au", "quadrupole_coupling_size_MHz": 450, "highest_NQR_line_MHz": 236}, "Au3": {"Vzz_1e21_V_per_m2": 12.8, "asymmetry": 0.26, "Vzz_axis": "along a", "isotope": "197Au", "quadrupole_coupling_size_MHz": 169, "highest_NQR_line_MHz": 85.5}, "In": {"Vzz_1e21_V_per_m2": -8.81, "asymmetry": 0.48, "isotope": "115In", "quadrupole_coupling_size_MHz": 164, "highest_NQR_line_MHz": 26.9}}}, "ground_state": {"method": "r²SCAN", "program": "dft", "energy_above_hull_meV_per_atom": 50, "magnetic_order": "none"}, "notes_on_the_results": {"notes": ["By Löwdin's projections in the DFT code, Au1's d orbitals hold 9.70 electrons, and dxy + dx²−y² − (dxz + dyz)/2 − dz² is +0.01, with z along the axis of Vzz; Au2's d orbitals hold 9.73 electrons, and dxy + dx²−y² − (dxz + dyz)/2 − dz² is −0.01, with z along the axis of Vzz; Au3's d orbitals hold 9.71 electrons, and dxy + dx²−y² − (dxz + dyz)/2 − dz² is −0.02, with z along the axis of Vzz. These counts move charge from anions to cations, so they compare only between sites with like neighbours, and to about 0.03 electron. A positive imbalance makes Vzz more positive, but uneven p orbitals, which aren't counted, often outweigh it.", "The gradient at Au1, Au2 and Au3 is less sure than the known error says. Those of linear gold(I) were 11 to 38% too small, and those of square-planar gold(III) up to 1.9 mm/s off, most of all where the measured one is near zero.", "At Ba and In, a coarser mesh of k-points may change the gradient by up to a quarter, or by 0.04 × 10²¹ V/m² where it is small.", "Where the asymmetry is near 1, Vzz's sign and axis say little."]}, "run_times": {"this_property": ["r²SCAN single point with electric field gradients (10 atoms, 1,600 k-points): 40 s on 16 vCPUs (Intel Xeon).", "r²SCAN single point with electric field gradients on a coarser k-mesh as a check (10 atoms, 880 k-points): 69 s on 4 vCPUs (Intel Xeon).", "r²SCAN single point (10 atoms, 495 k-points): 21 s on 16 vCPUs (AMD EPYC).", "Together these used 21 vCPU-minutes."]}}